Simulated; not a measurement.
{"formula": "Rb2Li2RhO4", "space_group": "C2/m", "property": "relaxed structure and formation energy", "method": {"name": "r²SCAN", "program": "dft", "known_error": "On oxides and halides in our tests, it missed measured formation enthalpies by 0.07 eV per atom and volumes by 1% on average. Its competing phases and elements may have used any of our builds. Put on one zero, their energies agreed within 0.13 meV per atom in nine of ten, but about one magnetic run in fifty ended in another state."}, "notes": ["A learned potential took the relaxation's first steps, and DFT finished it. No distortion of lower symmetry was looked for, except any that an order of spins or orbitals brings, so the crystal may be unstable against one.", "The hull is built from a list of measured and predicted phases of these elements, in the same method. Most of those were relaxed by a learned potential and then loosely by DFT, which in a few left the potential's cell as it was.", "In our tests the cohesive energies of 22 transition metals missed by 0.4 eV per atom on average, and a compound carries its elements' errors in proportion.", "A label such as O1 counts that element's sites, in the structure's order.", "The formation energy is relative to bcc Rb, bcc Li, fcc Rh and O₂ molecules.", "Our list of phases has no other structure of this formula, so none was compared.", "The calculation leaves out spin–orbit coupling, which is strong on Rh, and can change or remove the moments, and with them the order and any gap.", "r²SCAN can choose the wrong magnetic order, or give one to a crystal that really has none."], "caution": "Some of these results are doubtful; see the notes after them.", "values": {"formation_energy_eV_per_atom": -1.489, "energy_above_hull_meV_per_atom": 5, "cohesive_energy_eV_per_atom": 3.87, "band_gap_eV": 0.13, "gap_is_direct": false, "least_direct_gap_eV": 0.2, "density_g_per_cm3": 5.07, "volume_Å3_per_atom": 12.79, "magnetic_order": "ferromagnetic", "kind_of_order_is_decided_in_this_method": false, "net_moment_μB_per_formula_unit": 1.0, "dimensions_of_bonding": 3, "is_polar": false, "nearest_neighbours_Å": {"Li–O": 1.84, "Rh–O": 2.04, "Rb–O": 2.82}, "neighbours": {"Rb": "7 O (1 at 2.82, 2 at 2.92 and 4 at 2.93 Å) [1 more O at 3.42 Å]", "Li": "4 O (2 at 1.84, 1 at 1.92 and 1 at 2.10 Å) [LiO₄, with angles of 99, 105, 124 and 127°]", "Rh": "6 O (2 at 2.04 and 4 at 2.08 Å) [RhO₆ octahedron, angles 75 to 105°]", "O1": "3 Li (2 at 1.84 and 1 at 2.10 Å), 1 Rh at 2.04 Å and 3 Rb (1 at 2.82 and 2 at 2.93 Å)", "O2": "1 Li at 1.92 Å, 2 Rh at 2.08 Å and 4 Rb (2 at 2.92 and 2 at 2.93 Å)"}, "shortest_distances_of_other_pairs_Å": {"Li–Li": 2.41, "Li–Rh": 2.67, "Rb–Li": 2.97, "Rb–Rb": 3.15, "Rh–Rh": 3.28, "Rb–Rh": 3.33}, "lowest_mixture_of_other_formulas": [{"formula": "Rb4RhO4", "space_group": "I4/m", "share_of_atoms": 0.5, "formation_energy_eV_per_atom": -1.27, "structure_is_from": "Alexandria"}, {"formula": "Li2RhO3", "space_group": "C2/m", "share_of_atoms": 0.333, "formation_energy_eV_per_atom": -1.586, "structure_is_from": "the Materials Project"}, {"formula": "Li2O", "space_group": "Fm-3m", "share_of_atoms": 0.167, "formation_energy_eV_per_atom": -1.982, "structure_is_from": "the Materials Project"}], "energy_above_that_mixture_meV_per_atom": 5}, "structure": {"cell": {"a": 11.933, "b": 3.285, "c": 6.171, "beta": 107.82}, "sites": [["Rb", "4i", 0.1381, 0, 0.5571], ["Li", "4i", 0.3246, 0, 0.0048], ["Rh", "2a", 0, 0, 0], ["O", "4i", 0.1794, 0, 0.1304], ["O", "4i", 0.4851, 0, 0.1952]], "relaxed_in": "r²SCAN", "before_relaxation": {"source": "a calculated one from the Alexandria database", "space_group": "C2/m", "cell": {"a": 12.119, "b": 3.35, "c": 6.25, "beta": 107.9}, "sites": [["Rb", "4i", 0.1378, 0, 0.5573], ["Li", "4i", 0.3254, 0, 0.0021], ["Rh", "2a", 0, 0, 0], ["O", "4i", 0.1803, 0, 0.133], ["O", "4i", 0.4855, 0, 0.195]]}}, "notes_on_the_results": {"notes": ["Through its 4 O, Li shares edges with 2 Li and 2 Rh, and corners with 2 Li (Li–O–Li 127°) and 1 Rh. Through its 6 O, Rh shares edges with 4 Li and 2 Rh, and corners with 2 Li. That count leaves out Rb.", "The relaxed crystal is itself among the listed phases, one from Alexandria.", "The magnetic order is undecided, since an order that lay near or below parallel spins in rougher runs has no final run on this structure.", "A distortion to a lower symmetry strains the crystal by up to 0.8% and shifts atoms by up to 0.02 Å, which is averaged out in the structure that is given. Before that averaging, Rh has 6 O (2 at 2.04, 2 at 2.05 and 2 at 2.11 Å).", "The band gap is indirect, from a point near k = (0.6, 0.27, −0.15) to a point near k = (0.31, 0.23, 0.39). Both edges of the gap belong to the minority spin. The least direct gap within one spin lies at a point near k = (0.54, 0.25, 0.15). Here k is in the reciprocal axes of the conventional cell.", "Without a U, the gap in r²SCAN of a compound with moments on an open d shell can be several times too narrow."]}, "run_times": {"relaxation_and_ground_state": ["The learned potential PET-MAD, first guess at the structure, which DFT may not use (9 atoms): 11 s on 4 vCPUs (AMD EPYC).", "r²SCAN single point, 4 runs (9 atoms): from 7 s (288 k-points, light settings) to 19 s (80 k-points, spin-polarised) on 4 vCPUs, summing to 46 s.", "r²SCAN single point, 13 runs (spin-polarised): from 9 s (18 atoms, 144 k-points, light settings) to 59 s (36 atoms, 120 k-points) on 16 vCPUs, summing to 5.1 min.", "r²SCAN relaxation, 6 runs (spin-polarised): from 17 s (9 atoms, 392 k-points, 5 steps) to 80 s (36 atoms, 48 k-points, 6 steps) on 16 vCPUs, summing to 4.0 min.", "r²SCAN single point with band energies, 3 runs (9 atoms, 330 k-points, spin-polarised): from 8 s (bands at 75 k-points) to 26 s (bands at 15 k-points) on 16 vCPUs, summing to 55 s.", "Together these used 2.7 vCPU-hours."]}}